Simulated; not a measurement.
{"formula": "La3Mg4", "space_group": "I4/mmm", "property": "plasma frequency and Fermi velocity", "method": {"name": "r²SCAN", "program": "The DFT code and BoltzTraP2 26.3.1", "known_error": "In our tests on 28 metals, its plasma frequencies missed the measured ones by 13% in the median and were mostly too high, most of all in the magnets Fe and FeSn, at 1.7 and 2.6 times the measured."}, "notes": ["BoltzTraP2 interpolated the bands from 673 irreducible k-points. The sums over the Fermi surface are at 300 K, without spin–orbit coupling. The plasma frequency is Drude's, unscreened. All electrons are taken to have one mean free path λ, which isn't calculated. Correlations that make electrons heavier are left out."], "structure": {"cell": {"a": 3.507, "c": 33.474}, "sites": [["La", "2a", 0, 0, 0], ["La", "4e", 0, 0, 0.2945], ["Mg", "4e", 0, 0, 0.1305], ["Mg", "4e", 0, 0, 0.4257]], "relaxed_in": "r²SCAN", "starting_structure": "a calculated one from the Alexandria database"}, "values": {"plasma_frequency_eV": 4.15, "rms_fermi_velocity_1e5_m_per_s": 4.41, "resistivity_times_mean_free_path_1e-16_ohm_m2": 13.8, "lowest_plasma_frequency_eV": 3.0, "highest_plasma_frequency_eV": 4.62, "resistivity_times_mean_free_path_along_best_axis_1e-16_ohm_m2": 11.1, "resistivity_times_mean_free_path_along_worst_axis_1e-16_ohm_m2": 27.0}, "ground_state": {"method": "r²SCAN", "program": "dft", "energy_above_hull_meV_per_atom": 82, "magnetic_order": "none"}, "notes_on_the_results": {"notes": ["The plasma frequency is 4.62 eV in the ab plane and 3.00 along c, with a root mean square of 4.15. On their own k-mesh, these sums have 1.00 states per eV and atom at the Fermi level.", "The resistivity times λ is 11.1 × 10⁻¹⁶ Ω m² in the ab plane and 27.0 along c, with a harmonic mean of 13.8."]}, "run_times": {"this_property": ["r²SCAN single point with band energies, 2 runs (7 atoms, 256 k-points): 26 s (bands at 51 k-points) and 47 s (bands at 114 k-points) on 4 vCPUs (Intel Xeon).", "r²SCAN single point with band energies, 5 runs (7 atoms, 256 k-points): from 9 s (bands at 289 k-points) to 19 s (bands at 320 k-points) on 16 vCPUs (AMD EPYC), summing to 68 s.", "BoltzTraP2, band interpolation and Boltzmann transport, 4 runs (7 atoms, 7 bands): from 4 s (51 irreducible k-points) to 10 s (673 irreducible k-points) on 4 vCPUs (AMD EPYC), summing to 24 s.", "Together these used 25 vCPU-minutes."]}}